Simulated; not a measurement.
{"material": "amorphous SiO₂/largely crystalline HfO₂ with an oxide layer of 75% In and 25% Ta", "family": "dipole layers between amorphous silica and largely crystalline hafnia", "design": {"dopant": "Ta", "codopant": "In", "share": 75}, "added_cations_1e14_per_cm2": {"In": 5.44, "Ta": 1.81}, "method": "Learned potentials made this structure. NEP89 quenched the two films, and PET-MAD relaxed them, and then, with every mass set to 25 u, melted the middle of the stack at 5000 K, held it at 3200 K for 4.5 ps, cooled it to 1400 K in 9 ps and then to 100 K, and relaxed it. r²SCAN at 500 eV (PAW, Γ point, dipole correction) then relaxed it for up to 12 steps, towards 0.12 eV/Å. Atoms tagged 0 stayed where the potentials put them, and those tagged 2 moved as one body. The undoped stacks' and crystalline oxides' values were calculated beforehand in the DFT code, with the same PAW files. A threshold shift is the vacuum step of a blank, which is the same stack with a layer of HfO₂, less this stack's.", "check_against_measurements": "This method missed its check: for six elements, differences between mean shifts were 0.32 V off, where 0.25 was allowed and predicting no change gives 0.44. That supports a large change's direction, and not its size. The other quantities are unchecked. No measured shift was compared for In.", "limits": "There is no silicon channel, gate metal or fixed charge, and the layer was put at the interface by hand. The potentials have no explicit long-range electrostatics. PET-MAD's energies favour large dipoles more than r²SCAN's do, so it probably exaggerates differences between layers. The slab's free faces can set its gap. The melt's height is fixed by an assumed volume for each oxide, which the added thickness mostly repeats.", "note": "This is one small glass. Its step scatters from glass to glass by 0.6 to 1.2 V, depending on the layer, so only the mean of many is a prediction. A state's shares are as the DFT code divides it among the atoms, and another division would give other shares.", "zero_of_the_shifts": "The blank only adds HfO₂ to HfO₂, which should shift nothing, yet its vacuum step lies 0.26 ± 0.05 V from that of the stack with no layer, for an unknown cause. So the zero of these shifts is unsure by about that much, and those from the blank were mostly more negative than the measured ones. This layer's mean shift is negative from the blank and positive from the stack with no layer, so the calculation doesn't show which way it moves a threshold.", "threshold_shift_of_all_cells_V": {"mean": -0.159, "standard_error": 0.066, "cells": 127, "mean_from_the_stack_with_no_layer": 0.106}, "r2SCAN": {"vacuum_step_hafnia_less_silica_eV": -1.12, "slab_gap_eV": 3.416, "highest_filled_state_shares": {"Si": 0.0, "O": 0.95, "Hf": 0.04, "In": 0.0, "Ta": 0.01}, "lowest_empty_state_shares": {"Si": 0.02, "O": 0.54, "Hf": 0.1, "In": 0.3, "Ta": 0.03}, "threshold_shift_V": -0.388, "largest_force_left_eV_per_angstrom": 0.113, "dopants": {"In": {"effective_coordination_number": 4.55, "oxygen_bond_angstrom": 2.116, "share_of_its_oxygens_on_Si": 0.52, "share_of_its_oxygens_on_Hf": 0.52}, "Ta": {"effective_coordination_number": 5.1, "oxygen_bond_angstrom": 1.938, "share_of_its_oxygens_on_Si": 0.27, "share_of_its_oxygens_on_Hf": 0.55}}, "Si_O_Si_bridges": 40, "oxygens_on_one_Si": 16, "O_O_bonds": 0}, "structure_from_the_learned_potentials": {"cell_angstrom": [10.5, 10.5, 29.0], "elements": "Si O O O O O O Si O Si O O Si O Si Si O O O O O O O Si O Si Si Si O Si O O Si O Si O O O Si Si O O O O O O Si Si O O O O O O Si Si O O O O O Si Si O O O O Si O Si O Si O Hf Hf O Hf Hf Hf O O Hf Hf O O Hf Hf O Hf O O O O O O O Hf O Hf Hf O O O Hf O O O O O O Hf O O Hf O O O Hf O O O Hf O O O Hf O Hf O O O O O O O Hf Hf O Hf Hf O O O O O O O In O In In O O O O O In Ta O O O Ta In In O O", "tags": "0001010101010001011001101010100111000001011010011110001100101100101111101222212122212212112121222111122122112211111112222221122111212121122121111111111111111111111111", "positions_angstrom": [[4.192, 7.309, 6.153], [10.113, 2.678, 6.829], [5.676, 0.878, 5.031], [3.94, 4.781, 12.1], [7.445, 2.252, 6.536], [4.238, 7.281, 12.38], [2.158, 2.069, 6.307], [4.97, 7.029, 13.847], [2.629, 6.923, 5.925], [2.041, 3.347, 15.011], [1.363, 6.406, 8.253], [2.32, 6.354, 10.752], [7.486, 5.762, 8.487], [6.693, 7.176, 8.374], [5.198, 10.013, 5.85], [8.047, 0.382, 9.605], [8.448, 8.192, 6.286], [7.806, 5.115, 9.92], [6.414, 6.308, 13.47], [10.499, 6.681, 5.886], [5.989, 3.708, 5.163], [3.028, 2.764, 10.819], [0.935, 8.399, 10.028], [3.377, 1.341, 7.103], [8.518, 5.041, 12.348], [1.363, 6.176, 6.626], [10.025, 1.818, 11.284], [5.959, 2.256, 5.913], [6.268, 9.782, 12.113], [1.162, 3.162, 6.989], [6.44, 9.789, 6.871], [7.35, 4.185, 14.729], [1.059, 6.793, 9.827], [8.948, 0.606, 10.954], [8.837, 1.728, 7.133], [5.156, 6.067, 5.793], [8.263, 9.516, 8.689], [6.666, 4.734, 7.533], [5.213, 7.354, 8.991], [9.127, 4.856, 10.848], [4.788, 8.552, 5.247], [0.962, 2.266, 15.727], [4.775, 6.134, 9.956], [4.737, 2.256, 7.013], [6.452, 0.507, 9.921], [1.644, 3.34, 8.544], [6.424, 5.077, 5.939], [5.397, 10.034, 10.725], [7.627, 1.122, 14.262], [2.335, 3.127, 13.42], [2.561, 8.801, 15.425], [8.926, 6.031, 7.804], [8.643, 1.626, 8.741], [3.774, 10.405, 6.519], [3.553, 3.229, 12.318], [7.734, 5.42, 13.697], [4.245, 7.67, 7.75], [7.83, 5.786, 5.438], [5.278, 8.649, 9.926], [1.404, 4.589, 6.302], [1.752, 9.908, 13.048], [1.336, 9.154, 14.375], [8.938, 6.659, 6.293], [8.978, 0.225, 6.521], [10.273, 1.876, 12.841], [2.813, 1.052, 8.6], [10.284, 5.922, 10.424], [2.135, 2.18, 9.616], [0.928, 1.331, 10.419], [3.814, 6.142, 11.287], [8.88, 6.1, 14.676], [8.029, 9.513, 7.079], [9.192, 1.993, 18.923], [9.574, 1.496, 23.543], [4.326, 9.329, 22.442], [0.827, 7.89, 23.966], [6.074, 1.494, 23.543], [8.554, 4.962, 16.49], [9.574, 6.745, 23.542], [7.242, 4.377, 17.761], [2.576, 8.212, 22.149], [7.823, 9.332, 22.445], [2.575, 6.742, 23.539], [9.076, 7.184, 19.37], [0.821, 5.449, 23.908], [0.825, 4.078, 22.44], [7.449, 2.201, 17.797], [7.82, 5.452, 23.915], [9.585, 0.194, 19.752], [2.443, 8.865, 18.498], [7.826, 2.644, 23.969], [0.464, 7.355, 16.846], [6.075, 2.964, 22.153], [9.016, 2.716, 16.411], [7.826, 7.893, 23.969], [4.324, 7.89, 23.968], [7.823, 4.082, 22.443], [10.009, 4.64, 17.909], [9.697, 5.36, 19.881], [5.881, 0.587, 19.904], [0.766, 4.027, 20.278], [2.575, 2.962, 22.148], [4.322, 2.641, 23.967], [0.545, 8.053, 18.714], [7.82, 0.202, 23.917], [9.563, 0.243, 21.958], [0.72, 9.531, 20.292], [5.353, 8.496, 14.462], [0.827, 2.64, 23.967], [2.57, 0.238, 21.957], [2.48, 4.964, 19.554], [7.946, 4.472, 20.349], [4.102, 1.588, 19.536], [2.62, 0.135, 19.453], [3.032, 6.267, 18.069], [4.747, 4.153, 18.132], [8.194, 7.061, 16.904], [0.825, 9.328, 22.441], [9.573, 8.216, 22.154], [6.07, 0.241, 21.957], [0.821, 0.199, 23.91], [4.324, 4.079, 22.44], [2.571, 5.488, 21.956], [7.76, 9.645, 20.281], [3.41, 0.627, 17.45], [6.075, 6.742, 23.542], [6.069, 5.491, 21.956], [6.099, 4.794, 19.578], [9.441, 9.401, 18.194], [6.496, 2.478, 19.53], [4.325, 0.199, 23.913], [3.488, 3.015, 15.727], [6.076, 8.215, 22.154], [4.426, 9.512, 20.197], [9.562, 5.492, 21.956], [0.303, 2.712, 17.737], [7.536, 8.287, 18.438], [9.574, 2.966, 22.154], [2.575, 1.493, 23.54], [9.533, 7.932, 15.434], [4.324, 5.448, 23.912], [0.644, 7.67, 14.213], [6.98, 0.269, 18.218], [0.943, 1.094, 18.843], [5.23, 0.439, 14.811], [4.895, 2.523, 12.837], [5.758, 2.244, 16.66], [2.29, 6.581, 15.909], [4.066, 6.248, 14.9], [2.043, 9.736, 11.064], [4.277, 9.697, 16.165], [3.908, 0.036, 11.008], [4.25, 4.528, 20.417], [9.665, 3.319, 10.726], [8.024, 8.947, 14.6], [1.433, 4.769, 15.439], [9.718, 1.362, 14.703], [6.614, 9.962, 13.925], [2.222, 3.412, 18.129], [5.574, 8.68, 17.477], [6.195, 6.814, 19.244], [3.993, 2.588, 17.544], [5.894, 2.533, 14.583], [4.291, 7.768, 18.814], [1.035, 6.478, 19.812], [0.04, 9.913, 15.142]]}, "structure_after_r2SCAN": {"cell_angstrom": [10.5, 10.5, 29.0], "elements": "Si O O O O O O Si O Si O O Si O Si Si O O O O O O O Si O Si Si Si O Si O O Si O Si O O O Si Si O O O O O O Si Si O O O O O O Si Si O O O O O Si Si O O O O Si O Si O Si O Hf Hf O Hf Hf Hf O O Hf Hf O O Hf Hf O Hf O O O O O O O Hf O Hf Hf O O O Hf O O O O O O Hf O O Hf O O O Hf O O O Hf O O O Hf O Hf O O O O O O O Hf Hf O Hf Hf O O O O O O O In O In In O O O O O In Ta O O O Ta In In O O", "tags": "0001010101010001011001101010100111000001011010011110001100101100101111101222212122212212112121222111122122112211111112222221122111212121122121111111111111111111111111", "positions_angstrom": [[4.192, 7.309, 6.153], [10.113, 2.678, 6.829], [5.676, 0.878, 5.031], [4.031, 4.705, 12.055], [7.445, 2.252, 6.536], [4.258, 7.205, 12.316], [2.158, 2.069, 6.307], [5.074, 6.906, 13.724], [2.629, 6.923, 5.925], [2.168, 3.169, 14.844], [1.363, 6.406, 8.253], [2.325, 6.216, 10.73], [7.486, 5.762, 8.487], [6.693, 7.176, 8.374], [5.198, 10.013, 5.85], [8.061, 0.38, 9.598], [8.448, 8.192, 6.286], [7.819, 5.078, 9.892], [6.502, 6.208, 13.272], [10.499, 6.681, 5.886], [5.989, 3.708, 5.163], [3.12, 2.761, 10.7], [1.014, 8.355, 10.046], [3.377, 1.341, 7.103], [8.583, 4.837, 12.257], [1.363, 6.176, 6.626], [10.066, 1.804, 11.215], [5.959, 2.256, 5.913], [6.402, 9.664, 11.98], [1.162, 3.162, 6.989], [6.44, 9.789, 6.871], [7.387, 4.083, 14.6], [1.084, 6.751, 9.829], [8.98, 0.589, 10.931], [8.837, 1.728, 7.133], [5.156, 6.067, 5.793], [8.263, 9.516, 8.689], [6.666, 4.734, 7.533], [5.213, 7.354, 8.991], [9.173, 4.788, 10.755], [4.788, 8.552, 5.247], [1.113, 2.085, 15.565], [4.786, 6.106, 9.912], [4.737, 2.256, 7.013], [6.465, 0.53, 9.882], [1.644, 3.34, 8.544], [6.424, 5.077, 5.939], [5.444, 10.037, 10.69], [7.711, 1.019, 14.096], [2.448, 2.95, 13.258], [2.658, 8.595, 15.201], [8.926, 6.031, 7.804], [8.643, 1.626, 8.741], [3.774, 10.405, 6.519], [3.674, 3.136, 12.192], [7.792, 5.295, 13.559], [4.245, 7.67, 7.75], [7.83, 5.786, 5.438], [5.227, 8.667, 9.886], [1.404, 4.589, 6.302], [1.79, 9.906, 12.957], [1.41, 9.027, 14.215], [8.938, 6.659, 6.293], [8.978, 0.225, 6.521], [10.306, 1.933, 12.766], [2.813, 1.052, 8.6], [10.284, 5.911, 10.391], [2.145, 2.179, 9.588], [0.975, 1.303, 10.394], [3.831, 6.055, 11.241], [8.968, 5.974, 14.489], [8.029, 9.513, 7.079], [9.327, 1.806, 18.691], [9.703, 1.298, 23.283], [4.456, 9.131, 22.182], [0.957, 7.692, 23.706], [6.204, 1.296, 23.283], [8.677, 4.809, 16.28], [9.703, 6.547, 23.282], [7.39, 4.197, 17.56], [2.705, 8.015, 21.889], [7.953, 9.134, 22.185], [2.705, 6.544, 23.279], [9.204, 7.001, 19.139], [0.951, 5.252, 23.648], [0.954, 3.881, 22.18], [7.597, 2.026, 17.57], [7.949, 5.254, 23.655], [9.722, 0.003, 19.494], [2.573, 8.671, 18.237], [7.956, 2.446, 23.709], [0.591, 7.135, 16.621], [6.205, 2.767, 21.894], [9.154, 2.563, 16.193], [7.956, 7.696, 23.71], [4.454, 7.692, 23.708], [7.953, 3.884, 22.183], [10.142, 4.469, 17.68], [9.812, 5.178, 19.638], [6.028, 0.382, 19.646], [0.882, 3.825, 20.02], [2.705, 2.764, 21.888], [4.452, 2.443, 23.708], [0.676, 7.851, 18.483], [7.95, 0.005, 23.658], [9.692, 0.045, 21.698], [0.85, 9.331, 20.035], [5.471, 8.36, 14.344], [0.957, 2.443, 23.707], [2.7, 0.04, 21.697], [2.6, 4.786, 19.351], [8.078, 4.261, 20.098], [4.237, 1.387, 19.293], [2.745, -0.061, 19.203], [3.157, 6.076, 17.872], [4.892, 3.987, 17.881], [8.312, 6.886, 16.705], [0.955, 9.131, 22.181], [9.703, 8.019, 21.894], [6.2, 0.044, 21.698], [0.951, 0.002, 23.65], [4.454, 3.882, 22.181], [2.701, 5.29, 21.696], [7.886, 9.445, 20.032], [3.492, 0.456, 17.218], [6.205, 6.544, 23.282], [6.198, 5.293, 21.696], [6.237, 4.608, 19.336], [9.584, 9.204, 17.936], [6.618, 2.274, 19.292], [4.455, 0.001, 23.653], [3.632, 2.85, 15.527], [6.206, 8.017, 21.894], [4.553, 9.316, 19.949], [9.692, 5.294, 21.697], [0.45, 2.551, 17.546], [7.662, 8.115, 18.215], [9.704, 2.768, 21.894], [2.705, 1.295, 23.28], [9.642, 7.795, 15.262], [4.454, 5.25, 23.652], [0.676, 7.584, 13.961], [7.163, 0.088, 17.976], [1.07, 0.915, 18.643], [5.305, 0.302, 14.616], [5.035, 2.424, 12.639], [5.884, 2.041, 16.47], [2.429, 6.396, 15.74], [4.231, 6.086, 14.796], [2.142, 9.729, 10.99], [4.354, 9.53, 15.962], [3.984, 0.072, 11.037], [4.382, 4.324, 20.166], [9.754, 3.278, 10.571], [8.131, 8.849, 14.502], [1.562, 4.596, 15.25], [9.819, 1.193, 14.562], [6.728, 9.846, 13.796], [2.368, 3.238, 17.923], [5.696, 8.543, 17.281], [6.33, 6.626, 19.002], [4.129, 2.41, 17.352], [5.974, 2.403, 14.414], [4.431, 7.572, 18.582], [1.148, 6.289, 19.596], [0.148, 9.772, 15.052]]}, "run_times": ["melt and quench of 2 cells with the learned potential PET-MAD, 64 runs (166 atoms): 2,047 to 6,101 s each on 4 vCPUs (AMD EPYC, Intel Xeon).", "r²SCAN relaxation, 128 runs (166 atoms): 127 to 1,337 s each on 16 vCPUs (AMD EPYC, Intel Xeon).", "HSE06 single point, 4 runs (166 atoms): 655 to 1,292 s each on 16 vCPUs (AMD EPYC, Intel Xeon)."]}